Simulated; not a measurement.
{"formula": "SrOs2F11", "space_group": "I4/mcm", "property": "refractive index and optical absorption", "method": {"name": "r²SCAN by independent particles, moved to HSE06's gap, without excitons, local fields, phonons or spin–orbit coupling", "program": "dft", "known_error": "We have no test on magnets, and in our tests on 54 other crystals with direct gaps over 1.2 eV, it missed the refractive index measured below the gap by 3% on average."}, "notes": ["In a magnet one shift for all transitions is crude, and those within an ion's own shell, which colour many such crystals, are missing. If p, d or f levels of Os form a band edge, spin–orbit coupling mixes them, which can brighten a weak or forbidden transition, though not one that parity forbids, and can shrink the spread between polarisations.", "Spin–orbit coupling, which is left out, may change the gap and this spectrum.", "The onsets share the error of HSE06's gap. In our one test on a magnet of a 4d or 5d metal HSE06's gap was about 2 eV wider than the measured one, and in 44 magnetic insulators of 3d metals it missed by 0.7 eV on average.", "The remaining notes are on the crystal's structure and ground state.", "The magnetic orders were compared without spin–orbit coupling, which is strong on Os, and can change which is lowest.", "r²SCAN can choose the wrong magnetic order, or give one to a crystal that really has none."], "caution": "Some of these results are doubtful; see the notes after them.", "structure": {"cell": {"a": 8.989, "c": 10.792}, "sites": [["Sr", "4a", 0, 0, 0.25], ["Os", "8h", 0.1585, 0.6585, 0], ["F", "4d", 0, 0.5, 0], ["F", "8h", 0.304, 0.804, 0], ["F", "32m", 0.0573, 0.2326, 0.3731]], "relaxed_in": "r²SCAN", "starting_structure": "a guess, made by putting other elements into another crystal's structure, and relaxing or resizing it with learned potentials"}, "values": {"refractive_index_at_long_wavelengths": 2.47, "electronic_permittivity": 6.12, "refractive_index_at_589_nm": 1.5, "refractive_index_at_589_nm_by_polarisation": {"across c": 1.41, "along c": 1.65}, "birefringence_at_long_wavelengths": 1.17, "birefringence_at_589_nm": 0.245, "abbe_number": null, "onset_of_direct_absorption_at_1_per_μm_eV": 0.64, "onset_above_band_gap_eV": 0.02, "onset_of_direct_absorption_at_10_per_μm_eV": 0.67, "direct_absorption_at_589_nm_per_μm": 0, "efficiency_of_an_ideal_solar_cell_0.5_μm_thick_by_direct_absorption_percent": 5.4}, "ground_state": {"method": "r²SCAN", "program": "dft", "energy_above_hull_meV_per_atom": 0, "magnetic_order": "ferromagnetic", "kind_of_order_is_decided_in_this_method": false}, "notes_on_the_results": {"notes": ["Every transition is moved up by 0.27 eV, which makes the least direct gap 0.64 eV, as in HSE06. That is also its band gap, to within 0.02 eV.", "The transition across r²SCAN's least direct gap, at Γ, is weak: its Kane energy 2|p|²/m is 0.12 eV, as a mean over polarisations (0.17 across c and 0.00 along c). That is summed over the 4 transitions within about 0.03 eV of the lowest. No transition at that point up to 3.0 eV higher has a mean Kane energy of 1 eV. But absorption is strong just above that gap, so the transition across the least direct gap doesn't describe the edge.", "Some polarisation reaches 1 per μm at 0.64 eV, but from 1.28 to 4.57 eV none does, and only at 4.68 eV do they all. By axis, it is first reached at 0.64 eV across c and 4.68 eV along c. In between, the strongest absorption falls back to 0.00 per μm, at 1.50 eV.", "Up to 8 eV, the mean ε₂, smoothed by 0.1 eV, has peaks of 14 at 0.7 eV and 3.2 at 5.7 eV.", "The mean index rises by 0.1287 from 656 to 486 nm, for an Abbe number of 3.9, which doesn't count, since the crystal absorbs at or near those wavelengths.", "Sunlight (AM1.5G) offers 61.4 mA/cm² above the band gap of 0.63 eV, of which a film 500 nm thick on a mirror, with no reflection at its front, absorbs 18.2. With only the radiative loss of a perfect absorber with that gap, a film's efficiency would be 5.4%.", "Where absorption is strong near so narrow a direct gap, a small error in that gap changes the index greatly, even at long wavelengths. So the index, the permittivity and any birefringence may be far off.", "A weaker band lies below the main absorption, and the onset at 1 per μm may be either's.", "The remaining notes are on the crystal's structure and ground state.", "The magnetic order is undecided, since the lowest states are too close to rank with confidence.", "Without a U, the gap in r²SCAN of a compound with moments on an open d shell can be several times too narrow."]}, "run_times": {"this_property": ["HSE06 single point with band energies, 2 runs (28 atoms, 16 k-points, bands at 4 k-points, spin-polarised): 37 to 77 s each on 16 vCPUs.", "PBEsol+U single point, 6 runs (28 atoms, 2×2×2 k-mesh, spin-polarised): 9 to 21 s each on 4 vCPUs (Intel Xeon), summing to 90 s.", "PBEsol+U search for the lowest filling of the orbitals (28 atoms, 2×2×2 k-mesh, spin-polarised, light settings): 7.0 min on 4 vCPUs (Intel Xeon).", "r²SCAN single point with independent-particle optics (28 atoms, 108 k-points, 244 bands, k·p interpolation between the k-points, spin-polarised): 98 s on 16 vCPUs (Intel Xeon).", "r²SCAN single point with independent-particle optics (28 atoms, 108 k-points, 1 k-point for the optics, 63 empty bands, spin-polarised): 21 s on 16 vCPUs (AMD EPYC).", "Together these used 96 vCPU-minutes."]}}